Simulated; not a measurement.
{"formula": "C13H10Cl2N2O", "space_group": "C2/c", "property": "spin–orbit splittings at the band edges", "method": {"name": "r²SCAN with spin–orbit coupling", "program": "dft", "known_error": "In our tests on 11 semiconductors with no atom heavier than tellurium, r²SCAN's split-off energies were typically 5% under the measured ones (in Carrier and Wei, arXiv:cond-mat/0403409), while its gaps are usually too narrow, and its spin splittings have had only one test against measurement (Sakano et al., arXiv:1205.3005)."}, "notes": ["The bands, and so the gap, were made self-consistent with spin–orbit coupling, with no atom moved.", "The crystal has an inversion, which with time reversal keeps every level twofold, so no band's spins are split.", "Coordinates of k are in the reciprocal axes of the conventional cell.", "The remaining notes are on the crystal's structure and ground state.", "In a crystal of molecules, the gap in r²SCAN+rVV10 was typically 35 to 45% narrower than by G₀W₀ in our tests."], "structure": {"cell": {"a": 27.009, "b": 4.58, "c": 9.563, "beta": 95.25}, "sites": [["C", "4e", 0, 0.137, 0.25], ["C", "8f", 0.069, 0.3207, 0.5035], ["C", "8f", 0.0765, 0.1024, 0.406], ["C", "8f", 0.1091, 0.4424, 0.584], ["C", "8f", 0.1246, 0.0014, 0.393], ["C", "8f", 0.1567, 0.3403, 0.5687], ["C", "8f", 0.1648, 0.1187, 0.4747], ["H", "8f", 0.0368, 0.2424, 0.8042], ["H", "8f", 0.0318, 0.3923, 0.5189], ["H", "8f", 0.1033, 0.3869, 0.1594], ["H", "8f", 0.1306, 0.17, 0.8185], ["H", "8f", 0.2021, 0.0401, 0.4641], ["O", "4e", 0, 0.4078, 0.25], ["N", "8f", 0.0362, 0.0238, 0.8234], ["Cl", "8f", 0.2067, 0.4905, 0.6715]], "relaxed_in": "r²SCAN+rVV10", "starting_structure": "a measured one from the Crystallography Open Database"}, "values": {"r²SCAN_gap_without_the_coupling_eV": 3.57, "r²SCAN_gap_with_the_coupling_eV": 3.57, "valence_top_at": "zone-boundary point k = (0.5, 0.5, −0.5)", "conduction_bottom_at": "Γ", "valence_spin_splitting_meV": 0, "valence_spin_splitting_coefficient_α_eV_Å": 0, "conduction_spin_splitting_meV": 0, "conduction_spin_splitting_coefficient_α_eV_Å": 0}, "ground_state": {"method": "r²SCAN+rVV10", "program": "dft", "energy_above_hull_meV_per_atom": 278, "magnetic_order": "none"}, "notes_on_the_results": {"notes": ["Without the coupling, neither edge is a threefold level that lies clear of the other bands, so no split-off energy is given."]}, "run_times": {"this_property": ["r²SCAN single point, 2 runs (56 atoms): 9 s (25 k-points) and 13 s (80 k-points) on 16 vCPUs (AMD EPYC).", "r²SCAN single point with band energies, 3 runs (56 atoms, 25 k-points): from 10 s (bands at 15 k-points) to 20 s (bands at 61 k-points) on 16 vCPUs (AMD EPYC), summing to 44 s.", "r²SCAN+SOC single point with band energies (56 atoms, 25 k-points, with a search for the band edges over many further k-points): 26 s on 16 vCPUs (AMD EPYC).", "Together these used 25 vCPU-minutes."]}}